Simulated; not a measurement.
{"formula": "Ba3BiPu2O9", "space_group": "P-3m1", "property": "refractive index and optical absorption", "method": {"name": "r²SCAN by independent particles, moved to HSE06's gap, without excitons, local fields, phonons or spin–orbit coupling", "program": "dft", "known_error": "We have no test on magnets, and in our tests on 54 other crystals with direct gaps over 1.2 eV, it missed the refractive index measured below the gap by 3% on average."}, "notes": ["Spin–orbit coupling, which is left out, splits a partly filled f shell, and may change the gap and this spectrum markedly.", "The onsets share the error of HSE06's gap. We have no test on such magnets, and in our tests on four magnetic dioxides of actinides HSE06 missed the measured gap by 0.3 eV on average.", "The remaining notes are on the crystal's structure and ground state.", "A partly filled 5f shell has several states in r²SCAN, and a calculation can end in one that is up to 0.1 eV per atom above the lowest, with another gap and another ranking of the magnetic orders.", "r²SCAN puts the filled 5f levels of plutonium too high and the empty ones too low, so the real gap may be much wider than r²SCAN's, as it was by 1.5 to 2 eV in our tests of three dioxides.", "r²SCAN can choose the wrong magnetic order, or give one to a crystal that really has none."], "caution": "Some of these results are doubtful; see the notes after them.", "structure": {"cell": {"a": 6.235, "c": 7.662}, "sites": [["Ba", "1a", 0, 0, 0], ["Ba", "2d", "1/3", "2/3", 0.3427], ["Bi", "1b", 0, 0, 0.5], ["Pu", "2d", "1/3", "2/3", 0.8365], ["O", "3e", 0.5, 0, 0], ["O", "6i", 0.1729, 0.8271, 0.6735]], "relaxed_in": "r²SCAN", "starting_structure": "a calculated one from the Alexandria database"}, "values": {"refractive_index_at_long_wavelengths": 2.27, "electronic_permittivity": 5.16, "refractive_index_at_589_nm": 2.45, "refractive_index_at_589_nm_by_polarisation": {"across c": 2.45, "along c": 2.44}, "birefringence_at_long_wavelengths": 0.013, "birefringence_at_589_nm": 0.003, "abbe_number": null, "onset_of_direct_absorption_at_1_per_μm_eV": 2.45, "onset_above_band_gap_eV": 0.42, "onset_of_direct_absorption_at_10_per_μm_eV": 2.96, "direct_absorption_at_589_nm_per_μm": 0, "efficiency_of_an_ideal_solar_cell_0.5_μm_thick_by_direct_absorption_percent": 11.1}, "ground_state": {"method": "r²SCAN", "program": "dft", "energy_above_hull_meV_per_atom": 47, "magnetic_order": "ferrimagnetic"}, "notes_on_the_results": {"notes": ["Every transition is moved up by 1.22 eV, which makes the least direct gap 2.23 eV, as in HSE06. The band gap in HSE06 is 2.03 eV, and without a phonon or the flip of a spin nothing is absorbed between the two.", "The transition across r²SCAN's least direct gap, at A, is forbidden or nearly so: its Kane energy 2|p|²/m is under 0.01 eV. The first transition at that point whose mean Kane energy is 1 eV or more lies 2.83 eV higher.", "Some polarisation reaches 1 per μm at 2.37 eV, and at 2.46 eV all of them do, a spread of 0.09 eV. By axis, it is first reached at 2.37 eV across c and 2.45 eV along c. In between, the strongest absorption falls back to 0.74 per μm, at 2.44 eV.", "Up to 9 eV, the mean ε₂, smoothed by 0.1 eV, has peaks of 4.3 at 3.9 eV, 3.6 at 5.4 eV and 5.6 at 8.7 eV.", "The mean index rises by 0.1174 from 656 to 486 nm, for an Abbe number of 12.3, which doesn't count, since the crystal absorbs at or near those wavelengths.", "Sunlight (AM1.5G) offers 13.9 mA/cm² above the band gap of 2.03 eV, of which a film 500 nm thick on a mirror, with no reflection at its front, absorbs 7.0 by direct transitions. With only the radiative loss of a perfect absorber with that gap, a film's efficiency would be 11.1%. That is as uncertain as the absorption near the edge.", "The shift exceeds the gap that it corrects, so the strength of the absorption near the edge is uncertain. Where that absorption is strong, the index is uncertain too, even at long wavelengths. In a magnet one shift for all transitions is crude, and those within an ion's own shell, which colour many such crystals, are missing. Its magnetic order, with its orbitals, has less symmetry than the given structure, and so adds to any difference between polarisations. Domains, or warmth, would average that part out. With Bi and Pu, spin–orbit coupling could lower the edge by anything from almost nothing to about 1.2 eV, and no value from this spectrum is corrected for that. If p, d or f levels of Bi and Pu form a band edge, spin–orbit coupling mixes them, which can brighten a weak or forbidden transition, though not one that parity forbids, and can shrink the spread between polarisations. r²SCAN misplaces the f levels of Pu, so the transitions from or to them are unreliable.", "The remaining notes are on the crystal's structure and ground state.", "The ground state's moments on plutonium are the spins alone, without the orbital moments that spin–orbit coupling brings. The real moments on plutonium, and their order, may be quite different, or they may vanish.", "In its magnetic order, a distortion shifts atoms by up to 0.06 Å, which is averaged out in the structure that is given."]}, "run_times": {"this_property": ["HSE06 single point with band energies, 2 runs (15 atoms, 36 k-points, bands at 4 k-points, spin-polarised): 4.8 to 15 min each on 16 vCPUs.", "PBEsol+U single point, 2 runs (15 atoms, 18 k-points, spin-polarised): 38 to 71 s each on 4 vCPUs (Intel Xeon).", "PBEsol+U search for the lowest filling of the orbitals (15 atoms, 18 k-points, spin-polarised, light settings): 4.8 min on 4 vCPUs (Intel Xeon).", "r²SCAN single point with independent-particle optics (15 atoms, 144 k-points, 92 empty bands, k·p interpolation between the k-points, spin-polarised): 12 min on 16 vCPUs (Intel Xeon).", "r²SCAN single point with independent-particle optics (15 atoms, 144 k-points, 1 k-point for the optics, 60 empty bands, spin-polarised): 5.8 min on 4 vCPUs (Intel Xeon).", "Together these used 9.4 vCPU-hours."]}}